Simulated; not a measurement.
{"formula": "Cu(O2)(SeO3)", "space_group": "P2_12_12_1", "property": "relaxed structure and formation energy", "method": {"name": "r²SCAN", "program": "dft", "known_error": "On oxides and halides in our tests, it missed measured formation enthalpies by 0.07 eV per atom and volumes by 1% on average. Its competing phases and elements may have used any of our builds. Put on one zero, their energies agreed within 0.13 meV per atom in nine of ten, but about one magnetic run in fifty ended in another state."}, "notes": ["The hull is built from a list of measured and predicted phases of these elements, in the same method. Most of those were relaxed by a learned potential and then loosely by DFT, which in a few left the potential's cell as it was.", "In our tests the cohesive energies of 22 transition metals missed by 0.4 eV per atom on average, and a compound carries its elements' errors in proportion.", "A label such as O1 counts that element's sites, in the structure's order.", "The formation energy is relative to fcc Cu, trigonal Se and O₂ molecules.", "r²SCAN can choose the wrong magnetic order, or give one to a crystal that really has none."], "caution": "Some of these results are doubtful; see the notes after them.", "structure": {"cell": {"a": 5.232, "b": 7.268, "c": 10.704}, "sites": [["Cu", "4a", 0.2571, 0.0343, 0.4028], ["Se", "4a", 0.0924, 0.1852, 0.1383], ["O", "4a", 0.0202, 0.0938, 0.2815], ["O", "4a", 0.0608, 0.7218, 0.9042], ["O", "4a", 0.0805, 0.6098, 0.8194], ["O", "4a", 0.0643, 0.9881, 0.0514], ["O", "4a", 0.2001, 0.7774, 0.3968]], "relaxed_in": "r²SCAN", "before_relaxation": {"source": "a calculated one from the Alexandria database", "space_group": "P2_12_12_1", "cell": {"a": 5.876, "b": 6.908, "c": 10.838}, "sites": [["Cu", "4a", 0.2386, 0.0463, 0.4008], ["Se", "4a", 0.1111, 0.1915, 0.1324], ["O", "4a", 0.0305, 0.096, 0.2747], ["O", "4a", 0.0913, 0.7102, 0.8971], ["O", "4a", 0.0924, 0.6, 0.8041], ["O", "4a", 0.096, 0.9765, 0.0478], ["O", "4a", 0.1526, 0.7811, 0.4145]]}}, "values": {"formation_energy_eV_per_atom": -0.475, "energy_above_hull_meV_per_atom": 123, "cohesive_energy_eV_per_atom": 3.42, "band_gap_eV": 1.21, "gap_is_direct": false, "least_direct_gap_eV": 1.22, "density_g_per_cm3": 3.63, "volume_Å3_per_atom": 14.54, "magnetic_order": "antiferromagnetic", "kind_of_order_is_decided_in_this_method": true, "net_moment_μB_per_formula_unit": 0.0, "dimensions_of_bonding": 3, "is_polar": false, "nearest_neighbours_Å": {"O–O": 1.22, "Se–O": 1.71, "Cu–O": 1.85}, "neighbours": {"Cu": "4 O (2 at 1.85, 1 at 1.89 and 1 at 2.01 Å) [CuO₄, with angles of 80 to 164°]", "Se": "3 O at 1.71 Å [SeO₃ trigonal pyramid]", "O1, O4 and O5": "1 Se at 1.71 Å and 1 Cu at 1.85 to 1.89 Å (Se–O–Cu 120 to 125°)", "O2": "1 O at 1.22 Å and 1 Cu at 2.01 Å (O–O–Cu 123°)", "O3": "1 O at 1.22 Å"}, "lowest_mixture_of_other_formulas": [{"formula": "CuSeO4", "space_group": "Pnma", "share_of_atoms": 0.857, "formation_energy_eV_per_atom": -0.693, "structure_is_from": "the Materials Project"}, {"formula": "O2", "space_group": "C2/m", "share_of_atoms": 0.143, "formation_energy_eV_per_atom": -0.028, "structure_is_from": "the Materials Project"}], "energy_above_that_mixture_meV_per_atom": 123}, "notes_on_the_results": {"notes": ["DFT reaches this structure both by itself and after a learned potential has taken the relaxation's first steps. No distortion of lower symmetry was looked for, except any that an order of spins or orbitals brings, so the crystal may be unstable against one.", "Through its 4 O, Cu shares corners with 3 Se. Through its 3 O, Se shares corners with 3 Cu.", "Another structure of this formula, one from the Materials Project in space group P2_1/c, lies 39 meV per atom below the crystal. That structure has a formation energy of −0.514 eV per atom and 13.4 Å³ per atom, and is listed with 28 atoms in its primitive cell. On its own mesh of k-points, that structure's gap is 1.2 eV in r²SCAN (a full calculation may find another magnetic order, and a gap that differs by about 1 eV). The Materials Project or the COD lists a sample in that space group.", "The band gap is indirect, from a point near k = (0.27, 0.33, 0) to the zone-boundary point k = (0, 0.5, 0). The least direct gap lies at a point near k = (0.23, 0.36, 0). Here k is in the reciprocal axes of the conventional cell.", "Without a U, the gap in r²SCAN of a compound with moments on an open d shell can be several times too narrow."]}, "run_times": {"relaxation_and_ground_state": ["The learned potential PET-MAD, first guess at the structure, which DFT may not use (28 atoms): 15 s on 4 vCPUs (AMD EPYC).", "r²SCAN single point, 4 runs (28 atoms): from 24 s (36 k-points, light settings) to 46 s (24 k-points, spin-polarised) on 4 vCPUs (AMD EPYC), summing to 2.5 min.", "r²SCAN single point, 21 runs (spin-polarised): from 13 s (28 atoms, 36 k-points, light settings) to 89 s (56 atoms, 16 k-points, light settings) on 16 vCPUs, summing to 9.9 min.", "r²SCAN relaxation, 6 runs (28 atoms, spin-polarised): from 13 s (45 k-points, 2 steps) to 61 s (24 k-points, 11 steps) on 16 vCPUs (AMD EPYC), summing to 3.0 min.", "r²SCAN single point with band energies, 2 runs (28 atoms, 108 k-points, spin-polarised): 91 s (bands at 59 k-points) and 1.8 min (bands at 71 k-points) on 16 vCPUs (AMD EPYC).", "Together these used 4.5 vCPU-hours."]}}